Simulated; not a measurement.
{"material": "amorphous SiO₂/largely crystalline HfO₂ with an oxide layer of 75% Ca and 25% Na", "family": "dipole layers between amorphous silica and largely crystalline hafnia", "design": {"dopant": "Ca", "codopant": "Na", "share": 25}, "added_cations_1e14_per_cm2": {"Ca": 5.44, "Na": 1.81}, "method": "Learned potentials made this structure. NEP89 quenched the two films, and PET-MAD relaxed them, and then, with every mass set to 25 u, melted the middle of the stack at 5000 K, held it at 3200 K for 4.5 ps, cooled it to 1400 K in 9 ps and then to 100 K, and relaxed it. r²SCAN at 500 eV (PAW, Γ point, dipole correction) then relaxed it for up to 12 steps, towards 0.12 eV/Å. Atoms tagged 0 stayed where the potentials put them, and those tagged 2 moved as one body. The undoped stacks' and crystalline oxides' values were calculated beforehand in the DFT code, with the same PAW files. A threshold shift is the vacuum step of a blank, which is the same stack with a layer of HfO₂, less this stack's.", "check_against_measurements": "This method missed its check: for six elements, differences between mean shifts were 0.32 V off, where 0.25 was allowed and predicting no change gives 0.44. That supports a large change's direction, and not its size. The other quantities are unchecked. No measured shift was compared for Ca. No measured shift was compared for Na.", "limits": "There is no silicon channel, gate metal or fixed charge, and the layer was put at the interface by hand. The potentials have no explicit long-range electrostatics. PET-MAD's energies favour large dipoles more than r²SCAN's do, so it probably exaggerates differences between layers. The slab's free faces can set its gap. The melt's height is fixed by an assumed volume for each oxide, which the added thickness mostly repeats.", "note": "This is one small glass. Its step scatters from glass to glass by 0.6 to 1.2 V, depending on the layer, so only the mean of many is a prediction. A state's shares are as the DFT code divides it among the atoms, and another division would give other shares.", "zero_of_the_shifts": "The blank only adds HfO₂ to HfO₂, which should shift nothing, yet its vacuum step lies 0.26 ± 0.05 V from that of the stack with no layer, for an unknown cause. So the zero of these shifts is unsure by about that much, and those from the blank were mostly more negative than the measured ones.", "threshold_shift_of_all_cells_V": {"mean": -1.138, "standard_error": 0.086, "cells": 128, "mean_from_the_stack_with_no_layer": -0.874}, "r2SCAN": {"vacuum_step_hafnia_less_silica_eV": -0.037, "slab_gap_eV": 3.961, "highest_filled_state_shares": {"O": 0.92, "Si": 0.0, "Hf": 0.06, "Ca": 0.0, "Na": 0.02}, "lowest_empty_state_shares": {"O": 0.65, "Si": 0.26, "Hf": 0.03, "Ca": 0.05, "Na": 0.0}, "threshold_shift_V": -1.482, "largest_force_left_eV_per_angstrom": 0.042, "dopants": {"Ca": {"effective_coordination_number": 4.99, "oxygen_bond_angstrom": 2.322, "share_of_its_oxygens_on_Si": 0.72, "share_of_its_oxygens_on_Hf": 0.4}, "Na": {"effective_coordination_number": 4.33, "oxygen_bond_angstrom": 2.315, "share_of_its_oxygens_on_Si": 0.11, "share_of_its_oxygens_on_Hf": 0.89}}, "Si_O_Si_bridges": 43, "oxygens_on_one_Si": 10, "O_O_bonds": 0}, "structure_from_the_learned_potentials": {"cell_angstrom": [10.5, 10.5, 28.0], "elements": "O Si O Si O O O Si O O Si Si O O Si Si O Si O Si O O O O O O Si O O Si Si O Si O O O O O O O O O Si O Si Si Si Si O O O O O O O O Si Si O O O O Si Si O O Si O O O O Si O O Hf O Hf O O O O O O O Hf Hf O Hf O O O O O O O O O O O Hf O Hf O O O Hf Hf O Hf O Hf O O O O Hf O O O O O Hf Hf Hf O Hf O Hf O O O O O Hf Hf O Hf Hf Hf O Hf O Hf O Ca O Na O Ca Na Ca O Ca O Ca Ca O O O", "tags": "100110101110011100010110001110011100100000011001011110001000101100111110121121111111111222122111222222212111222122212121222111112221211222211122111111111111111", "positions_angstrom": [[6.69, 2.154, 12.043], [8.084, 5.656, 6.49], [2.458, 1.23, 7.687], [4.868, 9.904, 11.502], [4.065, 5.832, 9.724], [4.621, 7.228, 5.396], [2.595, 3.419, 9.68], [8.967, 0.831, 7.075], [1.677, 7.141, 13.456], [7.643, 0.134, 10.162], [3.476, 4.534, 10.507], [7.81, 8.662, 6.692], [7.625, 8.585, 8.325], [8.393, 6.69, 10.661], [2.46, 6.686, 12.129], [6.802, 9.457, 9.502], [8.011, 5.58, 8.119], [2.859, 3.557, 5.658], [8.404, 7.239, 6.164], [8.1, 6.417, 12.291], [5.014, 1.647, 7.133], [8.447, 0.399, 13.105], [9.344, 2.332, 11.623], [6.356, 9.006, 6.06], [0.539, 3.223, 7.855], [4.599, 8.04, 7.859], [5.561, 2.32, 10.903], [9.356, 4.365, 10.123], [6.622, 6.927, 12.656], [5.016, 5.669, 5.81], [3.93, 6.607, 8.285], [6.362, 1.577, 14.45], [1.264, 7.386, 9.185], [2.645, 5.087, 11.768], [9.648, 1.973, 6.126], [4.716, 5.544, 7.388], [1.336, 1.205, 9.821], [10.43, 6.488, 8.843], [6.643, 5.344, 5.726], [5.637, 10.237, 8.649], [2.336, 6.854, 8.043], [2.965, 3.714, 7.269], [6.07, 1.26, 8.28], [6.216, 2.448, 9.411], [5.227, 6.715, 13.496], [10.417, 3.417, 6.336], [4.815, 8.59, 6.33], [9.762, 0.855, 12.242], [9.85, 0.458, 8.369], [10.165, 10.309, 11.037], [5.869, 10.163, 12.777], [3.355, 9.741, 11.958], [1.79, 7.256, 10.716], [3.967, 4.629, 5.063], [7.546, 1.38, 7.633], [0.984, 8.976, 8.935], [6.881, 0.867, 13.104], [3.644, 0.997, 6.545], [3.87, 9.921, 6.114], [9.304, 4.615, 6.106], [4.662, 3.611, 11.174], [1.226, 3.705, 5.354], [9.03, 5.851, 9.413], [9.508, 3.989, 11.772], [8.76, 9.914, 6.287], [3.258, 1.998, 5.298], [0.431, 10.421, 9.538], [5.014, 7.687, 14.789], [4.668, 0.978, 10.869], [9.178, 6.921, 13.328], [6.723, 7.551, 17.108], [2.073, 2.758, 8.221], [0.032, 6.741, 16.302], [3.268, 8.9, 21.116], [8.735, 3.206, 17.39], [8.244, 10.102, 18.906], [1.515, 7.786, 21.401], [1.536, 7.295, 19.189], [8.449, 2.22, 19.288], [5.036, 7.692, 19.229], [2.718, 4.86, 17.709], [10.318, 1.66, 17.277], [4.963, 2.281, 19.254], [2.867, 1.597, 16.857], [3.211, 0.908, 18.826], [3.348, 6.434, 18.783], [6.834, 2.042, 17.281], [10.266, 10.373, 22.504], [8.515, 3.97, 22.93], [5.014, 3.97, 22.937], [1.181, 3.342, 15.577], [8.517, 1.164, 22.879], [1.518, 9.224, 22.928], [5.002, 10.302, 18.268], [8.521, 7.244, 19.264], [1.809, 2.43, 19.263], [10.265, 8.9, 21.114], [8.514, 9.222, 22.93], [5.015, 6.413, 22.88], [3.267, 5.12, 22.506], [10.263, 1.123, 20.919], [3.268, 10.369, 22.507], [1.512, 6.414, 22.873], [7.315, 4.659, 17.947], [1.512, 1.166, 22.876], [10.147, 0.26, 18.798], [1.372, 3.455, 17.586], [0.254, 4.299, 12.628], [6.766, 10.371, 22.506], [3.268, 3.65, 21.115], [8.514, 2.535, 21.404], [1.379, 9.89, 15.223], [6.762, 3.651, 21.116], [3.267, 1.123, 20.924], [5.016, 9.221, 22.933], [1.382, 1.355, 15.102], [6.76, 6.374, 20.924], [4.886, 3.469, 16.054], [6.763, 8.902, 21.114], [8.614, 3.732, 15.51], [10.265, 6.372, 20.92], [8.514, 7.786, 21.404], [6.764, 5.119, 22.508], [10.257, 7.059, 18.222], [5.029, 5.218, 18.918], [5.102, 8.584, 16.864], [4.568, 10.099, 15.655], [4.553, 1.536, 15.462], [1.518, 3.972, 22.93], [3.267, 6.373, 20.922], [5.019, 1.164, 22.882], [10.221, 4.484, 17.973], [8.517, 6.411, 22.874], [5.561, 3.631, 17.878], [6.736, 6.497, 18.771], [10.267, 3.648, 21.115], [5.016, 7.783, 21.405], [1.517, 2.534, 21.402], [10.266, 5.12, 22.503], [10.23, 8.984, 17.837], [6.782, 0.808, 18.887], [8.126, 4.708, 12.378], [5.015, 2.533, 21.407], [6.764, 1.125, 20.922], [10.414, 8.215, 14.637], [4.016, 7.186, 12.439], [1.816, 8.942, 17.171], [1.67, 10.276, 18.956], [8.606, 2.146, 9.581], [3.532, 5.41, 15.549], [10.308, 5.043, 14.708], [5.717, 8.833, 10.594], [6.776, 3.865, 14.27], [3.481, 7.506, 17.071], [3.223, 8.962, 14.069], [2.453, 1.419, 11.744], [0.522, 1.118, 13.211], [3.125, 1.549, 14.095], [5.097, 5.194, 13.913]]}, "structure_after_r2SCAN": {"cell_angstrom": [10.5, 10.5, 28.0], "elements": "O Si O Si O O O Si O O Si Si O O Si Si O Si O Si O O O O O O Si O O Si Si O Si O O O O O O O O O Si O Si Si Si Si O O O O O O O O Si Si O O O O Si Si O O Si O O O O Si O O Hf O Hf O O O O O O O Hf Hf O Hf O O O O O O O O O O O Hf O Hf O O O Hf Hf O Hf O Hf O O O O Hf O O O O O Hf Hf Hf O Hf O Hf O O O O O Hf Hf O Hf Hf Hf O Hf O Hf O Ca O Na O Ca Na Ca O Ca O Ca Ca O O O", "tags": "100110101110011100010110001110011100100000011001011110001000101100111110121121111111111222122111222222212111222122212121222111112221211222211122111111111111111", "positions_angstrom": [[6.668, 2.058, 12.011], [8.084, 5.656, 6.49], [2.458, 1.23, 7.687], [4.803, 9.836, 11.403], [4.069, 5.815, 9.711], [4.621, 7.228, 5.396], [2.608, 3.399, 9.662], [8.967, 0.831, 7.075], [1.716, 7.055, 13.424], [7.631, 0.092, 10.169], [3.492, 4.505, 10.487], [7.81, 8.662, 6.692], [7.625, 8.585, 8.325], [8.478, 6.617, 10.666], [2.481, 6.624, 12.092], [6.79, 9.43, 9.492], [8.011, 5.58, 8.119], [2.859, 3.557, 5.658], [8.404, 7.239, 6.164], [8.149, 6.305, 12.276], [5.014, 1.647, 7.133], [8.393, 0.231, 13.008], [9.336, 2.237, 11.632], [6.356, 9.006, 6.06], [0.539, 3.223, 7.855], [4.599, 8.04, 7.859], [5.531, 2.273, 10.892], [9.366, 4.278, 10.068], [6.65, 6.811, 12.5], [5.016, 5.669, 5.81], [3.93, 6.607, 8.285], [6.402, 1.407, 14.404], [1.261, 7.383, 9.182], [2.656, 5.031, 11.744], [9.648, 1.973, 6.126], [4.716, 5.544, 7.388], [1.314, 1.205, 9.813], [10.43, 6.488, 8.843], [6.643, 5.344, 5.726], [5.637, 10.237, 8.649], [2.336, 6.854, 8.043], [2.965, 3.714, 7.269], [6.07, 1.26, 8.28], [6.214, 2.427, 9.413], [5.296, 6.582, 13.379], [10.417, 3.417, 6.336], [4.815, 8.59, 6.33], [9.723, 0.738, 12.224], [9.85, 0.458, 8.369], [10.162, 10.243, 10.997], [5.775, 10.085, 12.702], [3.289, 9.626, 11.813], [1.797, 7.212, 10.696], [3.967, 4.629, 5.063], [7.546, 1.38, 7.633], [0.984, 8.976, 8.935], [6.85, 0.737, 13.03], [3.644, 0.997, 6.545], [3.87, 9.921, 6.114], [9.304, 4.615, 6.106], [4.685, 3.594, 11.145], [1.226, 3.705, 5.354], [9.06, 5.791, 9.402], [9.537, 3.892, 11.718], [8.76, 9.914, 6.287], [3.258, 1.998, 5.298], [0.431, 10.41, 9.525], [5.191, 7.607, 14.628], [4.615, 0.946, 10.831], [9.181, 6.78, 13.365], [6.922, 7.14, 16.86], [2.073, 2.758, 8.221], [0.298, 6.343, 16.205], [3.543, 8.436, 20.917], [8.943, 2.848, 17.213], [8.457, 9.69, 18.579], [1.79, 7.322, 21.202], [1.822, 6.92, 19.018], [8.817, 1.724, 19.056], [5.31, 7.306, 19.037], [2.975, 4.484, 17.61], [10.582, 1.257, 16.955], [5.2, 1.875, 19.067], [3.003, 1.342, 16.763], [3.432, 0.498, 18.651], [3.632, 6.071, 18.608], [7.081, 1.716, 17.145], [10.541, 9.909, 22.305], [8.79, 3.507, 22.731], [5.289, 3.506, 22.738], [1.457, 3.129, 15.45], [8.792, 0.701, 22.68], [1.793, 8.761, 22.729], [5.24, 9.908, 18.126], [8.765, 6.842, 19.073], [2.004, 2.007, 19.102], [10.54, 8.437, 20.916], [8.79, 8.759, 22.731], [5.29, 5.949, 22.681], [3.542, 4.656, 22.307], [10.538, 0.659, 20.72], [3.543, 9.906, 22.308], [1.788, 5.951, 22.674], [7.542, 4.289, 17.72], [1.787, 0.702, 22.677], [10.356, -0.111, 18.588], [1.624, 3.122, 17.47], [0.334, 4.194, 12.49], [7.041, 9.907, 22.307], [3.543, 3.187, 20.916], [8.789, 2.071, 21.205], [1.474, 9.631, 15.168], [7.037, 3.188, 20.918], [3.542, 0.66, 20.725], [5.291, 8.758, 22.734], [1.32, 1.074, 15.11], [7.035, 5.91, 20.725], [5.037, 3.184, 15.924], [7.038, 8.438, 20.915], [8.846, 3.333, 15.321], [10.54, 5.909, 20.721], [8.789, 7.322, 21.205], [7.039, 4.656, 22.309], [10.527, 6.652, 18.114], [5.301, 4.845, 18.759], [5.315, 8.237, 16.66], [4.641, 9.868, 15.606], [4.538, 1.273, 15.313], [1.794, 3.509, 22.731], [3.542, 5.91, 20.723], [5.294, 0.7, 22.683], [10.43, 4.095, 17.844], [8.792, 5.948, 22.675], [5.77, 3.256, 17.723], [6.987, 6.124, 18.549], [10.542, 3.185, 20.916], [5.291, 7.32, 21.206], [1.792, 2.071, 21.204], [10.542, 4.657, 22.304], [10.466, 8.575, 17.667], [7.011, 0.4, 18.68], [8.17, 4.597, 12.34], [5.29, 2.07, 21.208], [7.039, 0.662, 20.723], [10.467, 7.964, 14.731], [4.05, 7.088, 12.38], [2.045, 8.516, 17.012], [1.89, 9.886, 18.736], [8.578, 2.071, 9.609], [3.506, 4.955, 15.348], [10.498, 4.738, 14.631], [5.692, 8.768, 10.528], [6.855, 3.698, 14.302], [3.728, 7.128, 16.879], [3.294, 8.854, 13.97], [2.404, 1.31, 11.767], [0.451, 0.953, 13.233], [3.103, 1.236, 13.993], [5.187, 5.067, 13.829]]}, "run_times": ["melt and quench of 2 cells with the learned potential PET-MAD, 64 runs (159 atoms): 2,047 to 5,089 s each on 4 vCPUs (AMD EPYC, Intel Xeon).", "r²SCAN relaxation, 128 runs (159 atoms): 94 to 1,174 s each on 16 vCPUs (AMD EPYC, Intel Xeon).", "HSE06 single point, 4 runs (159 atoms): 416 to 817 s each on 16 vCPUs (AMD EPYC, Intel Xeon)."]}